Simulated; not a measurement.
{"formula": "Sc6Ge2SiS3", "space_group": "C2/m", "property": "electric field gradients and quadrupole couplings", "method": {"name": "r²SCAN", "program": "dft", "known_error": "In our tests on 74 crystals, 83 quadrupole couplings of various elements lay typically 10% from the measured ones, and within 25% four times in five, though small ones can be far off."}, "notes": ["The gradients are for atoms at rest. Vzz is the tensor's principal value of largest size. A coupling is the size of eQVzz/h, for the isotope's tabulated quadrupole moment Q (Stone, IAEA, INDC(NDS)-0833, 2021). A site's number counts its element's sites in the structure's order."], "caution": "Some of these results are doubtful; see the notes after them.", "values": {"sites": {"Sc1": {"Vzz_1e21_V_per_m2": 0.13, "asymmetry": 0.19, "Vzz_axis": "at 53° to its shortest bond (to S)", "isotope": "45Sc", "quadrupole_coupling_size_MHz": 0.667, "highest_NQR_line_MHz": 0.142}, "Sc2": {"Vzz_1e21_V_per_m2": 0.16, "asymmetry": 0.6, "Vzz_axis": "at 58° to its shortest bond (to Si)", "isotope": "45Sc", "quadrupole_coupling_size_MHz": 0.831, "highest_NQR_line_MHz": 0.171}, "Sc3": {"Vzz_1e21_V_per_m2": 0.18, "asymmetry": 0.44, "Vzz_axis": "at 58° to its shortest bond (to Si)", "isotope": "45Sc", "quadrupole_coupling_size_MHz": 0.935, "highest_NQR_line_MHz": 0.196}, "Ge": {"Vzz_1e21_V_per_m2": -3.3, "asymmetry": 0.08, "isotope": "73Ge", "quadrupole_coupling_size_MHz": 15.6, "highest_NQR_line_MHz": 2.6}, "Si": {"Vzz_1e21_V_per_m2": -1.2, "asymmetry": 0.21}, "S1": {"Vzz_1e21_V_per_m2": -1.11, "asymmetry": 0.07, "isotope": "33S", "quadrupole_coupling_size_MHz": 1.87, "highest_NQR_line_MHz": 0.935}, "S2": {"Vzz_1e21_V_per_m2": -1.12, "asymmetry": 0.02, "isotope": "33S", "quadrupole_coupling_size_MHz": 1.88, "highest_NQR_line_MHz": 0.938}}}, "structure": {"cell": {"a": 16.652, "b": 3.77, "c": 7.66, "beta": 104.53}, "sites": [["Sc", "4i", 0.1666, 0, 0.5831], ["Sc", "4i", 0.1659, 0, 0.0827], ["Sc", "4i", 0.4998, 0, 0.2485], ["Ge", "4i", 0.3334, 0, 0.6671], ["Si", "2a", 0, 0, 0], ["S", "2c", 0, 0, 0.5], ["S", "4i", 0.3333, 0, 0.1668]], "relaxed_in": "r²SCAN", "starting_structure": "a calculated one from the Alexandria database"}, "ground_state": {"method": "r²SCAN", "program": "dft", "energy_above_hull_meV_per_atom": 53, "magnetic_order": "none"}, "notes_on_the_results": {"notes": ["At Sc1, a coarser mesh of k-points changes the gradient by 7%.", "At Sc2, a coarser mesh of k-points changes the gradient by 5%.", "At Ge, Si, S1 and S2, a coarser mesh of k-points may change the gradient by up to a quarter, or by 0.04 × 10²¹ V/m² where it is small."]}, "run_times": {"this_property": ["r²SCAN single point with electric field gradients, 2 runs (12 atoms): 12 s (450 k-points) and 24 s (972 k-points) on 16 vCPUs (AMD EPYC)."]}}